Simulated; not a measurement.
{"formula": "SrLa4Au5", "space_group": "P4/mmm", "property": "plasma frequency and Fermi velocity", "method": {"name": "r²SCAN", "program": "The DFT code and BoltzTraP2 26.3.1", "known_error": "In our tests on 28 metals, its plasma frequencies missed the measured ones by 13% in the median and were mostly too high, most of all in the magnets Fe and FeSn, at 1.7 and 2.6 times the measured."}, "notes": ["BoltzTraP2 interpolated the bands from 507 irreducible k-points. The sums over the Fermi surface are at 300 K, without spin–orbit coupling. The plasma frequency is Drude's, unscreened. All electrons are taken to have one mean free path λ, which isn't calculated. Correlations that make electrons heavier are left out."], "values": {"plasma_frequency_eV": 4.56, "rms_fermi_velocity_1e5_m_per_s": 5.66, "resistivity_times_mean_free_path_1e-16_ohm_m2": 13.9, "lowest_plasma_frequency_eV": 3.95, "highest_plasma_frequency_eV": 4.84, "resistivity_times_mean_free_path_along_best_axis_1e-16_ohm_m2": 12.2, "resistivity_times_mean_free_path_along_worst_axis_1e-16_ohm_m2": 19.3}, "structure": {"cell": {"a": 3.774, "c": 19.04}, "sites": [["Sr", "1a", 0, 0, 0], ["La", "2g", 0, 0, 0.2011], ["La", "2g", 0, 0, 0.4006], ["Au", "1d", 0.5, 0.5, 0.5], ["Au", "2h", 0.5, 0.5, 0.1101], ["Au", "2h", 0.5, 0.5, 0.3012]], "relaxed_in": "r²SCAN", "starting_structure": "a calculated one from the Alexandria database"}, "ground_state": {"method": "r²SCAN", "program": "dft", "energy_above_hull_meV_per_atom": 55, "magnetic_order": "none"}, "notes_on_the_results": {"notes": ["The plasma frequency is 4.84 eV in the ab plane and 3.95 along c, with a root mean square of 4.56. On their own k-mesh, these sums have 0.67 states per eV and atom at the Fermi level.", "The resistivity times λ is 12.2 × 10⁻¹⁶ Ω m² in the ab plane and 19.3 along c, with a harmonic mean of 13.9."]}, "run_times": {"this_property": ["r²SCAN single point with band energies (10 atoms, 162 k-points, bands at 44 k-points): 25 s on 4 vCPUs (AMD EPYC).", "r²SCAN single point with band energies, 6 runs (10 atoms, 162 k-points): from 12 s (bands at 98 k-points) to 44 s (bands at 320 k-points) on 16 vCPUs (AMD EPYC), summing to 3.0 min.", "BoltzTraP2, band interpolation and Boltzmann transport, 4 runs (10 atoms, 11 bands): from 5 s (44 irreducible k-points) to 9 s (507 irreducible k-points) on 4 vCPUs (AMD EPYC), summing to 28 s.", "Together these used 52 vCPU-minutes."]}}